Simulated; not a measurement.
{"formula": "Pt4Cu7Au", "space_group": "P-3m1", "property": "relaxed structure and formation energy", "method": {"name": "r²SCAN", "program": "dft", "known_error": "On alloys and other crystals with few anions or none in our tests, it missed measured formation enthalpies by 0.05 eV per atom and volumes by 1.5% on average. Its competing phases and elements may have used any of our builds. Put on one zero, their energies agreed within 0.13 meV per atom in nine of ten, but about one magnetic run in fifty ended in another state."}, "notes": ["A learned potential took the relaxation's first steps, and DFT finished it. No distortion of lower symmetry was looked for, except any that an order of spins or orbitals brings, so the crystal may be unstable against one.", "The values with spin–orbit coupling rest on a further run, with no atom moved. All the others leave it out.", "The hull is built from a list of measured and predicted phases of these elements, in the same method. Most of those were relaxed by a learned potential and then loosely by DFT, which in a few left the potential's cell as it was.", "In our tests the cohesive energies of 22 transition metals missed by 0.4 eV per atom on average, and a compound carries its elements' errors in proportion.", "The states at the Fermi level are averaged over about 0.1 eV.", "A label such as Pt1 counts that element's sites, in the structure's order.", "The formation energy is relative to fcc Pt, fcc Cu and fcc Au.", "Our list of phases has no other structure of this formula, so none was compared."], "structure": {"cell": {"a": 2.716, "c": 25.384}, "sites": [["Pt", "2d", "1/3", "2/3", 0.0838], ["Pt", "2d", "1/3", "2/3", 0.3286], ["Cu", "1a", 0, 0, 0], ["Cu", "2c", 0, 0, 0.2442], ["Cu", "2d", "1/3", "2/3", 0.5877], ["Cu", "2d", "1/3", "2/3", 0.8319], ["Au", "1b", 0, 0, 0.5]], "relaxed_in": "r²SCAN", "before_relaxation": {"source": "a calculated one from the Alexandria database", "space_group": "P-3m1", "cell": {"a": 2.748, "c": 25.653}, "sites": [["Pt", "2d", "1/3", "2/3", 0.0839], ["Pt", "2d", "1/3", "2/3", 0.3289], ["Cu", "1a", 0, 0, 0], ["Cu", "2c", 0, 0, 0.2446], ["Cu", "2d", "1/3", "2/3", 0.5875], ["Cu", "2d", "1/3", "2/3", 0.8319], ["Au", "1b", 0, 0, 0.5]]}}, "values": {"formation_energy_eV_per_atom": -0.103, "energy_above_hull_meV_per_atom": 54, "cohesive_energy_eV_per_atom": 4.55, "band_gap_eV": 0.0, "states_at_fermi_level_per_eV_per_atom": 0.35, "unenhanced_sommerfeld_coefficient_mJ_per_K2_per_mol_of_atoms": 0.84, "density_g_per_cm3": 14.56, "volume_Å3_per_atom": 13.51, "magnetic_order": "none", "formation_energy_with_spin_orbit_eV_per_atom": -0.101, "band_gap_with_spin_orbit_eV": 0.0, "states_at_fermi_level_with_spin_orbit_per_eV_per_atom": 0.36, "dimensions_of_bonding": 3, "is_polar": false, "nearest_neighbours_Å": {"Cu–Cu": 2.49, "Pt–Cu": 2.64, "Au–Au": 2.72}, "neighbours": {"Pt1 and Pt2": "6 Cu at 2.64 to 2.66 Å and 6 Pt at 2.72 Å [cuboctahedron]", "Cu1": "6 Pt at 2.64 Å and 6 Cu at 2.72 Å [cuboctahedron]", "Cu2 and Cu4": "9 Cu at 2.49 to 2.72 Å and 3 Pt at 2.65 to 2.66 Å [cuboctahedron]", "Cu3": "3 Pt at 2.64 Å, 6 Cu at 2.72 Å and 3 Au at 2.72 Å [cuboctahedron]", "Au": "6 Au at 2.72 Å and 6 Cu at 2.72 Å [cuboctahedron]"}, "lowest_mixture_of_other_formulas": [{"formula": "PtCu3", "space_group": "Pm-3m", "share_of_atoms": 0.417, "formation_energy_eV_per_atom": -0.158, "structure_is_from": "the Materials Project"}, {"formula": "PtCu", "space_group": "R-3m", "share_of_atoms": 0.375, "formation_energy_eV_per_atom": -0.184, "structure_is_from": "the Materials Project"}, {"formula": "PtCu2Au2", "space_group": "I4/mmm", "share_of_atoms": 0.208, "formation_energy_eV_per_atom": -0.108, "structure_is_from": "our own calculations"}], "energy_above_that_mixture_meV_per_atom": 54}, "notes_on_the_results": {"notes": ["No lower state came from starting with parallel spins."]}, "run_times": {"relaxation_and_ground_state": ["The learned potential PET-MAD, first guess at the structure, which DFT may not use (12 atoms): 20 s on 4 vCPUs (Intel Xeon).", "r²SCAN single point, 5 runs (12 atoms): from 6 s (225 k-points, light settings) to 42 s (648 k-points) on 4 vCPUs, summing to 2.2 min.", "r²SCAN relaxation, 2 runs (12 atoms): 11 s (392 k-points, 5 steps) and 19 s (648 k-points, 4 steps) on 16 vCPUs (Intel Xeon).", "r²SCAN single point with band energies (12 atoms, 392 k-points, bands at 170 k-points): 18 s on 16 vCPUs (Intel Xeon).", "r²SCAN single point with density of states (12 atoms, 144 k-points, 1,152-point k-mesh for the density of states): 8 s on 16 vCPUs (Intel Xeon).", "r²SCAN+SOC single point with density of states (12 atoms, 144 k-points, 1,152-point k-mesh for the density of states): 40 s on 16 vCPUs (Intel Xeon).", "Together these used 36 vCPU-minutes."]}}